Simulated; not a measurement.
{"formula": "CaVP2O7", "space_group": "P-1", "property": "magnetic ground state among collinear orders", "method": {"name": "r²SCAN+U (U = 1 eV on V)", "program": "dft", "known_error": "On oxides and halides with a U in our tests, it told rightly whether a magnet has a net moment or is an antiferromagnet in 158 of 184, missed measured ordered moments by 0.3 μB on average, and gave an order to 10 of 11 that really have none. Its competing phases and elements may have used one too. Put on one zero, their energies agreed within 0.13 meV per atom in nine of ten, but about one magnetic run in fifty ended in another state."}, "notes": ["The moments are spins alone, and a site's is that within a sphere whose radius is about 0.4 of its atom's shortest bond.", "In our tests on oxides, the gap in r²SCAN with a U missed measured ones by 0.5 eV on average, and was about as often too wide as too narrow."], "caution": "Some of these results are doubtful; see the notes after them.", "values": {"magnetic_order": "antiferromagnetic", "kind_of_order_is_decided_in_this_method": true, "net_moment_μB_per_formula_unit": 0.0, "site_moments_μB": {"V": [2.31, -2.31]}, "list_of_orders": [{"order": "the ground state's order (spins opposed in all of the V–V pairs at 3.37 Å, none at 4.93 Å, none at 5.22 Å and all at 5.25 Å)", "energy_meV_per_magnetic_atom": -5.6}, {"order": "spins opposed in all of the V–V pairs at 3.37 Å, none at 4.93 Å, none at 5.22 Å and none at 5.25 Å", "energy_meV_per_magnetic_atom": -5.4}, {"order": "spins opposed in all of the V–V pairs at 3.37 Å, all at 4.93 Å, all at 5.22 Å and all at 5.25 Å", "energy_meV_per_magnetic_atom": -5.3}, {"order": "spins opposed in all of the V–V pairs at 3.37 Å, all at 4.93 Å, none at 5.22 Å and all at 5.25 Å", "energy_meV_per_magnetic_atom": -5.3}, {"order": "parallel spins", "energy_meV_per_magnetic_atom": 0}]}, "structure": {"cell": {"a": 6.606, "b": 6.59, "c": 6.493, "alpha": 82.97, "beta": 87.29, "gamma": 66.02}, "sites": [["Ca", "2i", 0.1896, 0.2636, 0.3715], ["V", "2i", 0.2224, 0.8988, 0.8509], ["P", "2i", 0.2585, 0.7646, 0.3572], ["P", "2i", 0.3215, 0.3631, 0.8725], ["O", "2i", 0.1388, 0.9457, 0.178], ["O", "2i", 0.1403, 0.6182, 0.4351], ["O", "2i", 0.1468, 0.6003, 0.8733], ["O", "2i", 0.2571, 0.2079, 0.7636], ["O", "2i", 0.3051, 0.8839, 0.5248], ["O", "2i", 0.4239, 0.2578, 0.086], ["O", "2i", 0.4844, 0.6002, 0.2684]], "relaxed_in": "r²SCAN+U (U = 1 eV on V)", "starting_structure": "a calculated one from the Materials Project"}, "ground_state": {"method": "r²SCAN+U", "program": "dft", "energy_above_hull_meV_per_atom": 0}, "notes_on_the_results": {"notes": ["By their coarse meshes of k-points, the list's energies can be several meV off.", "The crystal's relaxation moved far from the starting structure.", "Spins are opposed in all of the V–V pairs at 3.33 Å. The spins form alternating (1 0 −2) layers, 2.8 Å apart.", "This is the lowest state found from 22 collinear starts. The list's distances and energies, per V, are from rougher runs with fewer k-points, on the structure relaxed from parallel spins. With the two compared states relaxed and with the full k-points, this state lies 7.1 meV per V below parallel spins. The list leaves out further states, from −5.1 up."]}}